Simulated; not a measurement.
{"formula": "AuSbS2", "space_group": "P-1", "property": "refractive index and optical absorption", "method": {"name": "r²SCAN+rVV10 by independent particles, moved to HSE06's gap, without excitons, local fields, phonons or spin–orbit coupling", "program": "dft", "known_error": "In our tests on 54 crystals with direct gaps over 1.2 eV, it missed the refractive index measured below the gap by 3% on average, while Abbe numbers were about a quarter too high, and absorption near the edge was often only half the measured."}, "notes": ["Local fields would lower the index and the absorption most for light polarised perpendicular to its layers. In our tests on four layered semiconductors, that index less the one within the layers was 0.2 to 0.6 too high, so a large birefringence may be half the real one, and a small one many times too small or of the wrong sign. If p, d or f levels of Au and Sb form a band edge, spin–orbit coupling mixes them, which can shrink the spread between polarisations.", "The onsets share the error of HSE06's gap. In our tests on 150 semiconductors to which it gave 1 to 4 eV, HSE06 missed the measured gap by 0.3 eV on average, and was up to about 1 eV too narrow in ionic ones.", "Coordinates of k are in the reciprocal axes of the conventional cell.", "The remaining notes are on the crystal's structure and ground state.", "The gap in r²SCAN+rVV10 is typically 20 to 30% too narrow, by our tests."], "caution": "Some of these results are doubtful; see the notes after them.", "structure": {"cell": {"a": 5.561, "b": 6.46, "c": 6.531, "alpha": 117.8, "beta": 84.66, "gamma": 100.7}, "sites": [["Au", "2i", 0.0389, 0.472, 0.2285], ["Sb", "2i", 0.3577, 0.1092, 0.3129], ["S", "2i", 0.2295, 0.8757, 0.8613], ["S", "2i", 0.4037, 0.7206, 0.2735]], "relaxed_in": "r²SCAN+rVV10", "starting_structure": "a calculated one from the Alexandria database"}, "values": {"refractive_index_at_long_wavelengths": 2.96, "electronic_permittivity": 8.79, "refractive_index_at_589_nm": 3.39, "refractive_index_at_589_nm_by_polarisation": {"at 43° from a": 2.97, "at 40° from b": 3.29, "at 33° from c": 3.86}, "birefringence_at_long_wavelengths": 0.585, "birefringence_at_589_nm": 0.896, "abbe_number": null, "onset_of_direct_absorption_at_1_per_μm_eV": 1.92, "onset_above_band_gap_eV": 0.16, "onset_of_direct_absorption_at_10_per_μm_eV": 2.66, "direct_absorption_at_589_nm_per_μm": 1.8, "efficiency_of_an_ideal_solar_cell_0.5_μm_thick_by_direct_absorption_percent": 20.4}, "ground_state": {"method": "r²SCAN+rVV10", "program": "dft", "energy_above_hull_meV_per_atom": 86, "magnetic_order": "none"}, "notes_on_the_results": {"notes": ["Every transition is moved up by 0.55 eV, which makes the least direct gap 1.89 eV, as in HSE06. The band gap in HSE06 is 1.76 eV, and without phonons nothing is absorbed between the two.", "The transition across r²SCAN+rVV10's least direct gap, at the zone-boundary point k = (0.5, −0.5, 0), is allowed: its Kane energy 2|p|²/m is 1.31 eV, as a mean over polarisations.", "Some polarisation reaches 1 per μm at 1.89 eV, and at 2.59 eV all of them do, a spread of 0.70 eV. The first polarisation lies at 38° from c and the last at 48° from a, 71° apart.", "Up to 9 eV, the mean ε₂, smoothed by 0.1 eV, has a peak of 14 at 3.7 eV.", "Light of 589 nm lies above the direct gap, so the index there is the real part of a complex one, which we haven't tested and which can change fast with the wavelength. The mean index rises by 0.4443 from 656 to 486 nm, for an Abbe number of 5.4, which doesn't count, since the crystal absorbs at or near those wavelengths.", "Sunlight (AM1.5G) offers 20.8 mA/cm² above the band gap of 1.76 eV, of which a film 500 nm thick on a mirror, with no reflection at its front, absorbs 15.2 by direct transitions. With only the radiative loss of a perfect absorber with that gap, a film's efficiency would be 20.4%.", "Spin–orbit coupling, which is left out, narrows the band gap by 0.06 eV, but hardly changes the least direct one.", "The remaining notes are on the crystal's structure and ground state.", "The crystal's relaxation moved far from the starting structure.", "Another structure of this formula, one built by analogy in space group C2/c, lies 39 meV per atom below the crystal."]}, "run_times": {"this_property": ["HSE06 single point with band energies (8 atoms, 80 k-points, bands at 5 k-points): 23 s on 16 vCPUs (AMD EPYC).", "r²SCAN+rVV10 single point with independent-particle optics (8 atoms, 96 k-points, 48-point k-mesh for the optics, 84 bands, k·p interpolation between the k-points): 55 s on 4 vCPUs (AMD EPYC).", "r²SCAN+rVV10 single point with independent-particle optics (8 atoms, 96 k-points, 1 k-point for the optics, 13 empty bands): 30 s on 4 vCPUs (AMD EPYC).", "Together these used 12 vCPU-minutes."]}}